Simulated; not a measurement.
{"formula": "Sc2Co5P3", "space_group": "Cmc2_1", "property": "orbital make-up of the electronic states", "method": {"name": "r²SCAN, with Löwdin's projections of the states", "program": "our DFT code", "known_error": "In our tests on 61 crystals, our DFT code and VASP agreed within 0.05 eV on a centre and 1 point on a share nine times in ten, but another choice of orbitals often changes a share by 10 to 60% of itself, and typically moves a centre by 0.1 eV, or by 0.3 for an early metal's d and 0.7 for a metal's p."}, "notes": ["Our DFT code projects the states on free atoms' orbitals, made orthogonal by Löwdin's method, and our own script averages over energy, so counts and shares are approximate.", "A shell's centre is the mean energy of the middle 80% of its filled states, over all its element's atoms, and its marks are the means around their 10% and 90% points. Its count includes its share of the bonds, so a formally empty shell has one too.", "Energies are from the Fermi level, and states are counted down to −12 eV, or −17 for Sc 3d and P 3p. A shell may have gaps between its marks, so its centre is a mean and needn't be a level. Weight in a distant band can pull a mark far out, and the centre too.", "Densities of states are of both spins, and are converged to about 5%, except beside narrow peaks and in dips. Those at the Fermi level are averaged over about 0.1 eV, so beside a steep edge they take in its tail.", "The rest of the states lies in shells that aren't named, such as most elements' outer s, or in no orbital, as between the atoms. Most metals' empty p shells aren't projected on, so their neighbours' counts and shares take in part of that weight.", "The d shell of Sc is wide enough to take in part of the neighbours' states, so its weight in the filled states and at the Fermi level can be too high.", "The remaining notes are on the crystal's structure and ground state.", "r²SCAN puts the magnetic metals Cr, Fe and Co too low in energy beside many of their compounds, so one that has been made can seem unstable, most of all where that element is among its competing phases.", "r²SCAN can give a metal moments that are too large, or that the real one lacks, and can choose the wrong order."], "caution": "The crystal's structure or ground state is in some doubt; see the notes after the results.", "values": {"filled_shells": {"Sc 3d": {"electrons_per_atom": 2.1, "centre_eV": -2.76, "lower_mark_eV": -8.0, "upper_mark_eV": -0.5}, "Co 3d": {"electrons_per_atom": 7.9, "centre_eV": -2.08, "lower_mark_eV": -4.4, "upper_mark_eV": -0.7}, "P 3p": {"electrons_per_atom": 3.8, "centre_eV": -5.14, "lower_mark_eV": -6.9, "upper_mark_eV": -2.3}}, "states_at_the_fermi_level_per_eV_per_atom": 0.44, "mean_states_per_eV_per_atom_in_ranges_from_the_fermi_level": {"−1.5 to 0 eV": 1.12, "−0.3 to 0 eV": 0.53, "0 to 0.3 eV": 0.44, "0 to 1.5 eV": 0.54}, "shares_at_the_fermi_level_percent": {"Co 3d": 62, "Sc 3d": 16, "P 3p": 12, "the rest": 10}, "states_at_the_fermi_level_per_eV_per_atom_of_its_element": {"Sc 3d": 0.34, "Co 3d": 0.54, "P 3p": 0.18}}, "structure": {"cell": {"a": 3.729, "b": 21.751, "c": 6.063}, "sites": [["Sc", "4a", 0, 0.0202, 0], ["Sc", "4a", 0, 0.3241, 0.0233], ["Co", "4a", 0, 0.0982, 0.3656], ["Co", "4a", 0, 0.2072, 0.2321], ["Co", "4a", 0, 0.2087, 0.8352], ["Co", "4a", 0, 0.3711, 0.5268], ["Co", "4a", 0, 0.4424, 0.16], ["P", "4a", 0, 0.1119, 0.7383], ["P", "4a", 0, 0.2681, 0.5327], ["P", "4a", 0, 0.4521, 0.7871]], "relaxed_in": "r²SCAN", "starting_structure": "a calculated one from the Alexandria database"}, "ground_state": {"method": "r²SCAN", "program": "our DFT code", "energy_above_hull_meV_per_atom": 112, "magnetic_order": "ferrimagnetic", "kind_of_order_is_decided_in_this_method": false}, "notes_on_the_results": {"notes": ["Within 1.5 eV of the Fermi level the density of states, per eV and atom and averaged over about 0.1 eV, is highest (1.89) at the lower end of that range. Within 1.5 eV of the Fermi level it is lowest (0.38) at +0.30 eV.", "The remaining notes are on the crystal's structure and ground state.", "The magnetic order is undecided, since the lowest states are too close to rank with confidence."]}, "run_times": {"this_property": ["Our DFT code, r²SCAN single point with density of states (20 atoms, 600 k-points, 3,564-point k-mesh for the density of states, spin-polarised): 23 min on 16 vCPUs (Intel Xeon)."]}}